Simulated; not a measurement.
{"formula": "Rb3YU2Te6", "space_group": "C2/m", "property": "orbital make-up of the electronic states", "method": {"name": "r²SCAN+rVV10, with Löwdin's projections of the states", "program": "our DFT code", "known_error": "In our tests on 61 crystals, our DFT code and VASP agreed within 0.05 eV on a centre and 1 point on a share nine times in ten, but another choice of orbitals often changes a share by 10 to 60% of itself, and typically moves a centre by 0.1 eV, or by 0.3 for an early metal's d and 0.7 for a metal's p."}, "notes": ["Our DFT code projects the states on free atoms' orbitals, made orthogonal by Löwdin's method, and our own script averages over energy, so counts and shares are approximate.", "A shell's centre is the mean energy of the middle 80% of its filled states, over all its element's atoms, and its marks are the means around their 10% and 90% points. Its count includes its share of the bonds, so a formally empty shell has one too.", "Energies are from the valence-band top, and states are counted down to −12 eV, or −17 for Rb 4p, Y 4d, U 6d, Te 5s and Te 5p. A shell may have gaps between its marks, so its centre is a mean and needn't be a level. Weight in a distant band can pull a mark far out, and the centre too.", "In reality the 5f states of U are much changed by spin–orbit coupling and by correlation, which are left out, so their figures are only a rough guide.", "The shares of the highest filled and the lowest empty state are means over any states that are degenerate with them. Those within 0.3 eV can differ, since a flatter band nearby can outweigh that state.", "The rest of the states lies in shells that aren't named, such as most elements' outer s, or in no orbital, as between the atoms. Most metals' empty p shells aren't projected on, so their neighbours' counts and shares take in part of that weight.", "The d shells of Y and U are wide enough to take in part of the neighbours' states, so their weight in the filled states can be too high.", "These states are calculated without spin–orbit coupling, which would split Rb 4p and Te 5p.", "The remaining notes are on the crystal's structure and ground state.", "A partly filled 5f shell has several states in r²SCAN, and a calculation can end in one that is up to 0.1 eV per atom above the lowest, with another gap and another ranking of the magnetic orders.", "The ground state's moments on uranium are the spins alone, without the orbital moments that spin–orbit coupling brings. The real moments on uranium, and their order, may be quite different, or they may vanish.", "The ground state's two gaps alone don't show whether spin–orbit coupling has inverted the bands.", "With spin–orbit coupling a gap in r²SCAN+rVV10 is usually too narrow, unless the bands are inverted, so it needn't be nearer the real one than the gap without.", "r²SCAN+rVV10 can choose the wrong magnetic order, or give one to a crystal that really has none."], "caution": "The crystal's structure or ground state is in some doubt; see the notes after the results.", "structure": {"cell": {"a": 7.936, "b": 13.744, "c": 8.845, "beta": 107.41}, "sites": [["Rb", "2a", 0, 0, 0], ["Rb", "4g", 0, 0.3312, 0], ["Y", "2d", 0, 0.5, 0.5], ["U", "4h", 0, 0.1664, 0.5], ["Te", "4i", 0.2429, 0, 0.7065], ["Te", "8j", 0.2315, 0.3369, 0.7056]], "relaxed_in": "r²SCAN+rVV10", "starting_structure": "a calculated one from the Alexandria database"}, "values": {"filled_shells": {"Rb 4p": {"electrons_per_atom": 6.0, "centre_eV": -12.27, "lower_mark_eV": -12.4, "upper_mark_eV": -11.8}, "Y 4d": {"electrons_per_atom": 1.8, "centre_eV": null, "lower_mark_eV": null, "upper_mark_eV": -2.2}, "U 6d": {"electrons_per_atom": 2.0, "centre_eV": null, "lower_mark_eV": null, "upper_mark_eV": -2.3}, "U 5f": {"electrons_per_atom": 3.2, "centre_eV": -0.2, "lower_mark_eV": -1.4, "upper_mark_eV": 0.0}, "Te 5s": {"electrons_per_atom": 1.7, "centre_eV": -11.12, "lower_mark_eV": -11.9, "upper_mark_eV": -10.8}, "Te 5p": {"electrons_per_atom": 4.7, "centre_eV": -2.77, "lower_mark_eV": -3.8, "upper_mark_eV": -1.9}}, "shares_within_0.3_eV_of_the_valence_band_top_percent": {"U 5f": 95, "Te 5p": 3, "U 6d": 1, "Y 4d": 1, "the rest": 1}, "shares_within_0.3_eV_of_the_conduction_band_bottom_percent": {"U 6d": 50, "Y 4d": 22, "Te 5p": 8, "U 5f": 6, "the rest": 14}, "shares_of_the_highest_filled_state_percent": {"U 5f": 93, "Te 5p": 6}, "shares_of_the_lowest_empty_state_percent": {"U 6d": 54, "Y 4d": 23, "Te 5p": 7, "the rest": 16}, "other_spins_edge_below_the_valence_band_top_eV": 1.43, "other_spins_edge_above_the_conduction_band_bottom_eV": 0.29, "top_and_bottom_have_opposite_spins": false}, "ground_state": {"method": "r²SCAN+rVV10", "program": "our DFT code", "energy_above_hull_meV_per_atom": 1, "magnetic_order": "ferromagnetic", "kind_of_order_is_decided_in_this_method": false}, "notes_on_the_results": {"notes": ["Part of Y 4d lies far down, among the s bands, which pull its lower mark down to −9.3 eV, and can pull its centre too, which comes out at −3.37 eV, so neither is given as a value.", "Part of U 6d lies far down, among the s bands, which pull its lower mark down to −11.1 eV, and can pull its centre too, which comes out at −3.86 eV, so neither is given as a value.", "The highest energy at which Rb 4p holds most of the states is −12.13 eV, and the next band begins 0.30 eV above that.", "The remaining notes are on the crystal's structure and ground state.", "The magnetic order is undecided, since the lowest states are too close to rank with confidence.", "The gap depends on the order: in r²SCAN+rVV10 and on the same k-points, another state, with opposed spins and no net moment, has a gap that is 0.09 eV wider.", "The magnetic order is in doubt, since the runs that ranked the orders may have filled the orbitals differently.", "In r²SCAN+rVV10, a gap as narrow as this crystal's is often half the real one, or less."]}, "run_times": {"this_property": ["Our DFT code, r²SCAN+rVV10 single point with density of states (12 atoms, 100 k-points, 567-point k-mesh for the density of states, spin-polarised): 7.5 min on 16 vCPUs (AMD EPYC)."]}}